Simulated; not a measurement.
{"material": "amorphous SiO₂/largely crystalline HfO₂ with an oxide layer of 75% Ta and 25% Dy", "family": "dipole layers between amorphous silica and largely crystalline hafnia", "design": {"dopant": "Dy", "codopant": "Ta", "share": 75}, "added_cations_1e14_per_cm2": {"Dy": 1.81, "Ta": 5.44}, "method": "Learned potentials made this structure. NEP89 quenched the two films, and PET-MAD relaxed them, and then, with every mass set to 25 u, melted the middle of the stack at 5000 K, held it at 3200 K for 4.5 ps, cooled it to 1400 K in 9 ps and then to 100 K, and relaxed it. r²SCAN in our DFT code at 500 eV (PAW, Γ point, dipole correction) then relaxed it for up to 12 steps, towards 0.12 eV/Å. Atoms tagged 0 stayed where the potentials put them, and those tagged 2 moved as one body. The undoped stacks' and crystalline oxides' values were calculated beforehand in our DFT code, with the same PAW files. A threshold shift is the vacuum step of a blank, which is the same stack with a layer of HfO₂, less this stack's. The learned potential is poor for open 4f shells, so it melted Y in place of Dy, and only the DFT relaxation tells the two apart. There Dy is trivalent, with its 4f electrons held in the core, so their levels are left out of the gap.", "check_against_measurements": "This method missed its check: for six elements, differences between mean shifts were 0.32 V off, where 0.25 was allowed and predicting no change gives 0.44. That supports a large change's direction, and not its size. The other quantities are unchecked. Measured with Dy alone, in other stacks: about −0.25 V from a 1 nm cap, of which an unknown share reached the interface (Van Elshocht et al., Journal of Vacuum Science and Technology B 27, 209, 2009).", "limits": "There is no silicon channel, gate metal or fixed charge, and the layer was put at the interface by hand. The potentials have no explicit long-range electrostatics. PET-MAD's energies favour large dipoles more than r²SCAN's do, so it probably exaggerates differences between layers. The slab's free faces can set its gap. The melt's height is fixed by an assumed volume for each oxide, which the added thickness mostly repeats.", "note": "This is one small glass. Its step scatters from glass to glass by 0.6 to 1.2 V, depending on the layer, so only the mean of many is a prediction. A state's shares are as our DFT code divides it among the atoms, and another division would give other shares.", "caution": "Some of these results are doubtful; see the notes after them.", "zero_of_the_shifts": "The blank only adds HfO₂ to HfO₂, which should shift nothing, yet its vacuum step lies 0.26 ± 0.05 V from that of the stack with no layer, for an unknown cause. So the zero of these shifts is unsure by about that much, and those from the blank were mostly more negative than the measured ones. This layer's mean shift is negative from the blank and positive from the stack with no layer, so the calculation doesn't show which way it moves a threshold.", "threshold_shift_of_all_cells_V": {"mean": -0.129, "standard_error": 0.079, "cells": 127, "mean_from_the_stack_with_no_layer": 0.136}, "r2SCAN": {"vacuum_step_hafnia_less_silica_eV": -1.298, "slab_gap_eV": 3.885, "highest_filled_state_shares": {"O": 0.96, "Si": 0.0, "Hf": 0.04, "Ta": 0.0, "Dy": 0.0}, "lowest_empty_state_shares": {"O": 0.38, "Si": 0.01, "Hf": 0.13, "Ta": 0.47, "Dy": 0.01}, "threshold_shift_V": 0.291, "largest_force_left_eV_per_angstrom": 0.12, "dopants": {"Dy": {"effective_coordination_number": 4.8, "oxygen_bond_angstrom": 2.223, "share_of_its_oxygens_on_Si": 0.3, "share_of_its_oxygens_on_Hf": 0.4}, "Ta": {"effective_coordination_number": 5.08, "oxygen_bond_angstrom": 1.936, "share_of_its_oxygens_on_Si": 0.15, "share_of_its_oxygens_on_Hf": 0.7}}, "Si_O_Si_bridges": 44, "oxygens_on_one_Si": 8, "O_O_bonds": 0}, "structure_from_the_learned_potentials": {"cell_angstrom": [10.5, 10.5, 30.0], "elements": "O Si O Si O O O O O O Si O Si O O O O Si O Si O O O Si O O Si O O O O Si Si Si O O Si O Si O O O O O O O Si Si Si O Si O Si Si O Si O O O O Si O Si Si O O O O O O Si O O Hf O O Hf Hf Hf Hf O Hf O O Hf O Hf Hf Hf Hf O Hf O O O Hf O O Hf Hf O O O O O O O O O O O Hf Hf O O O O O Hf O Hf Hf O Hf Hf O O O Hf O O O O O O O Hf O O O O O O O O Ta O O O Dy O O O O O O O O Dy O Ta Ta Ta O O O O Ta Ta O", "tags": "01110011101001001010010001100110000011100011000111010000011110111111101121121222211212222111122112211222212212121121222121121112222112111112121111111111111111111111111111", "positions_angstrom": [[3.092, 1.121, 7.794], [2.057, 9.586, 11.337], [4.823, 6.437, 10.355], [7.025, 8.218, 11.272], [2.183, 6.984, 6.003], [3.866, 6.94, 8.044], [1.731, 2.553, 9.328], [10.162, 7.262, 10.661], [4.629, 2.002, 11.973], [9.058, 6.115, 8.712], [2.724, 6.521, 14.082], [5.565, 9.463, 7.636], [1.804, 0.98, 8.76], [0.359, 4.782, 9.953], [3.583, 2.873, 5.98], [0.832, 9.074, 6.641], [9.489, 2.753, 10.697], [8.568, 6.41, 7.202], [1.935, 10.395, 9.919], [7.041, 9.083, 8.197], [3.903, 4.361, 8.277], [0.506, 9.36, 11.833], [1.005, 6.893, 8.314], [4.42, 4.039, 6.763], [9.868, 6.897, 6.312], [5.5, 8.485, 11.749], [6.032, 2.695, 12.104], [9.535, 0.22, 5.633], [8.294, 2.97, 8.263], [0.184, 3.256, 13.294], [3.895, 6.818, 12.978], [8.001, 0.454, 6.166], [0.483, 0.132, 6.368], [3.167, 1.306, 6.189], [6.786, 10.088, 5.428], [8.024, 4.979, 6.579], [1.742, 3.922, 10.181], [7.36, 6.676, 11.679], [7.343, 5.072, 11.653], [7.524, 7.674, 7.444], [7.779, 2.079, 5.987], [0.487, 0.898, 7.815], [7.084, 8.732, 9.746], [8.853, 7.936, 16.451], [7.997, 10.326, 7.695], [5.934, 3.531, 6.97], [3.774, 6.914, 6.399], [8.099, 3.09, 9.887], [1.734, 3.69, 13.194], [1.714, 7.788, 14.183], [7.532, 3.424, 6.911], [1.516, 3.959, 16.566], [3.947, 5.738, 9.15], [5.308, 9.598, 6.039], [4.627, 8.132, 5.687], [0.841, 7.464, 6.791], [4.285, 0.281, 5.621], [6.986, 2.252, 10.801], [6.292, 10.068, 13.757], [2.802, 10.303, 12.531], [9.432, 2.98, 12.323], [4.343, 5.45, 5.935], [10.479, 6.26, 9.432], [4.231, 7.459, 11.524], [7.579, 4.614, 10.118], [8.339, 9.018, 11.898], [2.081, 3.39, 11.668], [2.704, 5.241, 10.063], [8.941, 1.522, 12.858], [1.712, 0.873, 5.556], [9.839, 8.261, 11.872], [8.501, 4.31, 12.534], [3.817, 3.096, 22.565], [6.57, 1.454, 19.614], [3.325, 2.656, 18.201], [9.017, 8.342, 24.52], [4.126, 6.874, 17.193], [10.314, 3.091, 24.148], [2.403, 8.344, 23.047], [5.066, 3.092, 24.149], [6.538, 10.092, 22.758], [0.413, 1.487, 18.596], [1.789, 6.558, 18.445], [9.066, 6.591, 22.562], [9.367, 9.844, 20.39], [9.017, 1.344, 24.52], [10.314, 6.591, 24.148], [10.315, 10.091, 24.149], [7.651, 1.342, 23.044], [0.536, 5.414, 17.465], [2.393, 8.347, 20.94], [3.051, 3.133, 20.269], [2.328, 10.319, 18.651], [9.066, 10.09, 22.562], [3.768, 8.344, 24.523], [7.714, 6.178, 16.865], [6.575, 9.195, 17.365], [3.768, 4.848, 24.524], [2.402, 4.845, 23.048], [1.447, 6.614, 20.411], [6.322, 1.993, 17.752], [0.958, 4.842, 24.57], [3.768, 1.345, 24.522], [9.018, 4.843, 24.52], [1.289, 6.594, 22.759], [5.864, 6.737, 16.436], [9.068, 3.092, 22.561], [6.211, 8.341, 24.568], [10.232, 7.971, 20.259], [6.539, 3.091, 22.759], [3.533, 0.795, 15.749], [5.065, 10.091, 24.149], [8.45, 9.843, 16.918], [10.484, 0.972, 20.52], [6.21, 1.341, 24.57], [7.688, 8.4, 20.862], [1.288, 3.092, 22.76], [1.289, 10.094, 22.76], [7.652, 4.842, 23.044], [6.771, 4.481, 17.661], [2.401, 1.343, 23.048], [8.691, 6.479, 20.252], [8.186, 4.856, 15.536], [7.651, 8.342, 23.045], [3.455, 9.907, 20.32], [2.555, 4.968, 20.937], [7.976, 1.638, 20.951], [3.817, 10.093, 22.564], [5.065, 6.591, 24.148], [6.538, 6.591, 22.757], [3.817, 6.595, 22.564], [5.408, 10.394, 20.081], [1.357, 1.424, 16.765], [0.96, 8.342, 24.572], [9.121, 9.618, 14.715], [2.785, 1.259, 20.902], [9.561, 3.307, 20.536], [5.178, 2.988, 19.939], [7.98, 4.68, 20.85], [0.96, 1.341, 24.572], [7.148, 6.986, 18.905], [6.21, 4.841, 24.57], [4.528, 8.247, 19.129], [0.849, 9.327, 16.047], [9.262, 5.759, 18.296], [6.364, 8.702, 19.157], [6.581, 2.19, 13.644], [9.964, 10.195, 18.232], [1.1, 3.144, 19.615], [7.038, 3.115, 15.735], [2.898, 8.214, 10.976], [1.897, 5.24, 13.544], [7.943, 1.042, 15.751], [5.988, 4.341, 12.185], [2.622, 2.791, 14.247], [9.784, 7.445, 13.275], [3.571, 8.729, 16.631], [0.212, 6.351, 15.832], [4.344, 0.676, 13.566], [3.252, 6.172, 15.57], [10.44, 7.979, 14.963], [2.814, 2.685, 16.191], [2.383, 10.096, 16.756], [9.256, 2.586, 18.668], [4.203, 5.257, 18.45], [10.421, 5.277, 20.516], [7.768, 10.246, 19.122], [5.142, 3.686, 18.074], [7.907, 0.376, 13.941], [4.676, 3.393, 16.144]]}, "structure_after_r2SCAN": {"cell_angstrom": [10.5, 10.5, 30.0], "elements": "O Si O Si O O O O O O Si O Si O O O O Si O Si O O O Si O O Si O O O O Si Si Si O O Si O Si O O O O O O O Si Si Si O Si O Si Si O Si O O O O Si O Si Si O O O O O O Si O O Hf O O Hf Hf Hf Hf O Hf O O Hf O Hf Hf Hf Hf O Hf O O O Hf O O Hf Hf O O O O O O O O O O O Hf Hf O O O O O Hf O Hf Hf O Hf Hf O O O Hf O O O O O O O Hf O O O O O O O O Ta O O O Dy O O O O O O O O Dy O Ta Ta Ta O O O O Ta Ta O", "tags": "01110011101001001010010001100110000011100011000111010000011110111111101121121222211212222111122112211222212212121121222121121112222112111112121111111111111111111111111111", "positions_angstrom": [[3.092, 1.121, 7.794], [2.075, 9.584, 11.333], [4.841, 6.434, 10.336], [7.038, 8.227, 11.269], [2.183, 6.984, 6.003], [3.866, 6.94, 8.044], [1.722, 2.561, 9.3], [10.153, 7.28, 10.641], [4.629, 2.026, 11.88], [9.058, 6.115, 8.712], [2.769, 6.493, 14.032], [5.565, 9.463, 7.636], [1.804, 0.98, 8.76], [0.364, 4.795, 9.951], [3.583, 2.873, 5.98], [0.832, 9.074, 6.641], [9.515, 2.765, 10.671], [8.568, 6.41, 7.202], [1.944, 10.398, 9.919], [7.041, 9.083, 8.197], [3.903, 4.361, 8.277], [0.522, 9.358, 11.827], [1.005, 6.893, 8.314], [4.42, 4.039, 6.763], [9.868, 6.897, 6.312], [5.508, 8.487, 11.728], [6.036, 2.709, 12.036], [9.535, 0.22, 5.633], [8.294, 2.97, 8.263], [0.21, 3.237, 13.277], [3.948, 6.771, 12.939], [8.001, 0.454, 6.166], [0.483, 0.132, 6.368], [3.167, 1.306, 6.189], [6.786, 10.088, 5.428], [8.024, 4.979, 6.579], [1.742, 3.925, 10.158], [7.386, 6.689, 11.67], [7.372, 5.083, 11.639], [7.524, 7.674, 7.444], [7.779, 2.079, 5.987], [0.487, 0.898, 7.815], [7.11, 8.752, 9.749], [8.968, 7.96, 16.392], [7.997, 10.326, 7.695], [5.934, 3.531, 6.97], [3.774, 6.914, 6.399], [8.123, 3.103, 9.873], [1.755, 3.688, 13.152], [1.785, 7.781, 14.114], [7.532, 3.424, 6.911], [1.577, 3.954, 16.536], [3.947, 5.738, 9.15], [5.308, 9.598, 6.039], [4.627, 8.132, 5.687], [0.841, 7.464, 6.791], [4.285, 0.281, 5.621], [6.999, 2.264, 10.752], [6.31, 10.077, 13.685], [2.824, 10.301, 12.524], [9.461, 2.987, 12.295], [4.343, 5.45, 5.935], [10.477, 6.267, 9.427], [4.249, 7.452, 11.503], [7.613, 4.629, 10.107], [8.353, 9.034, 11.907], [2.084, 3.372, 11.63], [2.707, 5.246, 10.062], [8.961, 1.522, 12.787], [1.712, 0.873, 5.556], [9.854, 8.262, 11.866], [8.533, 4.317, 12.512], [3.988, 3.153, 22.427], [6.734, 1.503, 19.445], [3.434, 2.684, 18.093], [9.189, 8.4, 24.382], [4.166, 6.901, 17.117], [10.486, 3.148, 24.01], [2.574, 8.401, 22.909], [5.238, 3.149, 24.011], [6.709, 10.149, 22.619], [0.548, 1.551, 18.469], [1.932, 6.618, 18.32], [9.238, 6.648, 22.424], [9.506, 9.909, 20.245], [9.188, 1.402, 24.381], [10.485, 6.648, 24.009], [10.487, 10.148, 24.01], [7.823, 1.399, 22.906], [0.636, 5.428, 17.438], [2.558, 8.411, 20.807], [3.195, 3.195, 20.147], [2.463, 10.357, 18.517], [9.238, 10.148, 22.424], [3.94, 8.402, 24.385], [7.782, 6.211, 16.737], [6.704, 9.222, 17.218], [3.939, 4.906, 24.386], [2.573, 4.902, 22.91], [1.597, 6.688, 20.288], [6.43, 2.031, 17.591], [1.13, 4.899, 24.432], [3.939, 1.402, 24.384], [9.189, 4.9, 24.382], [1.46, 6.651, 22.621], [5.907, 6.757, 16.384], [9.239, 3.149, 22.423], [6.382, 8.398, 24.43], [10.372, 8.035, 20.13], [6.711, 3.148, 22.621], [3.646, 0.84, 15.683], [5.237, 10.148, 24.011], [8.576, 9.886, 16.803], [10.63, 1.032, 20.39], [6.381, 1.399, 24.432], [7.828, 8.475, 20.717], [1.46, 3.149, 22.622], [1.46, 10.151, 22.622], [7.824, 4.899, 22.906], [6.895, 4.513, 17.574], [2.572, 1.4, 22.91], [8.82, 6.542, 20.104], [8.205, 4.9, 15.4], [7.823, 8.4, 22.906], [3.599, 9.974, 20.177], [2.688, 5.028, 20.809], [8.124, 1.667, 20.811], [3.988, 10.15, 22.426], [5.236, 6.648, 24.01], [6.709, 6.648, 22.619], [3.989, 6.652, 22.426], [5.547, 10.46, 19.909], [1.446, 1.436, 16.622], [1.131, 8.399, 24.434], [9.174, 9.594, 14.619], [2.93, 1.319, 20.767], [9.719, 3.369, 20.405], [5.316, 2.998, 19.801], [8.147, 4.746, 20.734], [1.131, 1.398, 24.434], [7.247, 7.023, 18.804], [6.381, 4.898, 24.432], [4.645, 8.305, 18.979], [0.906, 9.366, 15.942], [9.326, 5.801, 18.167], [6.485, 8.747, 19.01], [6.585, 2.18, 13.553], [10.102, 10.264, 18.122], [1.231, 3.197, 19.513], [7.087, 3.124, 15.599], [2.908, 8.207, 10.974], [1.904, 5.24, 13.489], [8.024, 1.046, 15.624], [6.01, 4.353, 12.145], [2.689, 2.812, 14.175], [9.819, 7.419, 13.244], [3.636, 8.736, 16.462], [0.314, 6.347, 15.796], [4.389, 0.713, 13.501], [3.305, 6.135, 15.512], [10.523, 7.966, 14.912], [2.905, 2.718, 16.112], [2.471, 10.116, 16.628], [9.385, 2.643, 18.546], [4.305, 5.28, 18.384], [10.574, 5.35, 20.302], [7.901, 10.289, 18.956], [5.264, 3.74, 17.96], [7.953, 0.329, 13.835], [4.766, 3.453, 16.04]]}, "notes_on_the_results": {"known_limit": "Where our DFT code holds a lanthanide's 4f shell in the core, it uses pslibrary's PAW files with an added f projector. That projector was set by agreement with VASP, so a repeat in VASP isn't wholly independent. "}, "run_times": ["melt and quench of 2 cells with the learned potential PET-MAD, 64 runs (170 atoms): 2,599 to 6,915 s each on 4 vCPUs (AMD EPYC, Intel Xeon).", "r²SCAN relaxation in our DFT code, 128 runs (170 atoms): 125 to 1,267 s each on 16 vCPUs (AMD EPYC, Intel Xeon).", "HSE06 single point in our DFT code, 4 runs (170 atoms): 543 to 1,200 s each on 16 vCPUs (AMD EPYC, Intel Xeon)."]}